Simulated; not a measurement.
{"formula": "Ga2GeO5", "space_group": "Cmcm", "property": "spin–orbit splittings at the band edges", "method": {"name": "r²SCAN with spin–orbit coupling", "program": "dft", "known_error": "In our tests on 11 semiconductors with no atom heavier than tellurium, r²SCAN's split-off energies were typically 5% under the measured ones (in Carrier and Wei, arXiv:cond-mat/0403409), while its gaps are usually too narrow, and its spin splittings have had only one test against measurement (Sakano et al., arXiv:1205.3005)."}, "notes": ["The bands, and so the gap, were made self-consistent with spin–orbit coupling, with no atom moved.", "The crystal has an inversion, which with time reversal keeps every level twofold, so no band's spins are split.", "Coordinates of k are in the reciprocal axes of the conventional cell.", "The remaining notes are on the crystal's structure and ground state.", "The gap in r²SCAN is typically 20 to 30% too narrow, by our tests."], "values": {"r²SCAN_gap_without_the_coupling_eV": 3.45, "r²SCAN_gap_with_the_coupling_eV": 3.45, "valence_top_at": "near k = (0.45, 0.74, 0)", "conduction_bottom_at": "Γ", "valence_spin_splitting_meV": 0, "valence_spin_splitting_coefficient_α_eV_Å": 0, "conduction_spin_splitting_meV": 0, "conduction_spin_splitting_coefficient_α_eV_Å": 0}, "structure": {"cell": {"a": 3.65, "b": 9.767, "c": 9.594}, "sites": [["Ga", "8f", 0, 0.133, 0.0678], ["Ge", "4c", 0, 0.8149, 0.25], ["O", "4c", 0, 0.2566, 0.25], ["O", "8f", 0, 0.0549, 0.6157], ["O", "8f", 0, 0.3112, 0.589]], "relaxed_in": "r²SCAN", "starting_structure": "a calculated one from the Alexandria database"}, "ground_state": {"method": "r²SCAN", "program": "dft", "energy_above_hull_meV_per_atom": 56, "magnetic_order": "none"}, "notes_on_the_results": {"notes": ["Without the coupling, neither edge is a threefold level that lies clear of the other bands, so no split-off energy is given."]}, "run_times": {"this_property": ["r²SCAN+SOC single point with band energies (16 atoms, 81 k-points, with a search for the band edges over many further k-points): 19 s on 16 vCPUs (AMD EPYC)."]}}